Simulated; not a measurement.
{"compound": "Ti(C16H29Si)(C7H7)", "formula": "C23H36SiTi", "g_per_mol": 388.5, "ligands_with_charges_guessed_from_their_bond_lengths": {"C16H29Si": "Cc1c(C(C)C)c(C(C)C)c(C)[c-]1[Si](C)(C)C, bound by 5 C in the start", "C7H7": "C1=CC=C[CH-]C=C1, bound by 7 C in the start"}, "crystal": "This packing is hypothetical. The start is the measured structure of Zr(C16H29Si)(C7H7) (at 150 K, Bauer et al., 2014, doi:10.1039/c4dt01581a; COD 7032577), with its Zr replaced by Ti. A real crystal of the compound, if there is one, may pack or join in another way, which would probably make it less volatile. As it's used here, it's in Cmce and is made of molecules, with 4 C23H36SiTi in a primitive cell.", "method": "Plane-wave PAW DFT in VASP 6.6.1, at 520 eV, without spin–orbit coupling. rev-vdW-DF2 relaxed the crystal, with its cell and in its starting symmetry unless a mode at Γ proved clearly unstable, and the free molecule. r²SCAN-D4, r²SCAN+rVV10 and, in all but the dearest crystals, PBE0-D4 are single points on those structures. The compound is taken to stay this crystal and to evaporate whole: melting, other crystal forms, the loss of a ligand and decomposition weren't calculated, so a value doesn't show that it can be sublimed. Each molecule is in a cube that keeps it over 9 Å from its images, with a dipole correction. The crystal's k-mesh is 2×2×1 for its energies, in a primitive cell of 10.0×10.0×20.8 Å, and repeats over at least 10.5 Å for its relaxation. PBE0's exact exchange is cut off at 7 Å in both phases. No larger or smaller molecule was tried in the vapour. Its vibrations weren't calculated, so it has no vapour pressure, and the crystal's stability is untested.", "known_errors": ["In a check against measurements, rev-vdW-DF2 met our marks for enthalpies and temperatures, but missed our mark for changes between like compounds. They're mostly halides, carbonyls, cyclopentadienyls and β-diketonates, with no amide or alkoxide. Some vibrations, single points and gases' shapes were redone after its first scores.", "On 69 measured crystals the enthalpy's mean error was 13% in rev-vdW-DF2, 13% in r²SCAN-D4, 19% in r²SCAN+rVV10 and 11% in PBE0-D4, with biases of +8%, +3%, +17% and +3%. Part of that is the measurements', as two of one compound differ by 13% on average, in the 39 that have several. In rev-vdW-DF2 the change between 92 like pairs was off by 14 kJ/mol (81% of its mean size), with the right sign in 40 of the 53 changes of 10 kJ/mol or more.", "On 29, the kelvins at which a measured pressure is reached were off by 8%, 12%, 8% and 12%, in that order of methods, and the pressures by a mean 1.0, 1.6, 1.0 and 1.7 powers of ten. For the 16 metal-organics, hypothetical packings included, log10 of the calculated pressure over the measured one averaged +1.2, +1.9, +0.1 and +2.4, and 9 M(acac)3's entropies of sublimation were 12 to 20% too high, which r²SCAN+rVV10's high enthalpies offset.", "Hypothetical packings were off by 24% in 25 enthalpies and 15% in 6 temperatures, in rev-vdW-DF2. The worst temperature, ZrBr4's, was off by -44%.", "A second DFT program, our DFT code, repeated 44 early crystals' static energies on the same structures. It differed by a mean 1.5% in r²SCAN+rVV10, but was always lower in rev-vdW-DF2: by 4 to 7% for compounds with carbon, and by up to 18% for halides.", "In small crystals, 680 eV (six tested) or finer grids (five) moved the static energies by 0.6% at most. Another 3 Å on the least vacuum and the mesh's least repeat (eleven) moved them by up to 0.3%, or 2% in SbI3. A larger cell for the vibrations moved six crystals' entropies by up to 1.6%, and their lowest optical modes by up to 7%, but in 39 whose first cell had forces of over 0.04 eV/Å it moved the entropy by up to 6%, and in 17 of those a low mode by 10 to 58%. ", "For a random 30 early molecules of over 35 atoms, a longer search of the gas's shapes, from another seed, gained at most 0.6 kJ/mol (0.3% of the static energy). "], "spin": {"net_unpaired_electrons": "0", "about": "The lowest that was found in r²SCAN, for the molecule relaxed in each of its lower spins. It's held in both phases, with the crystal's molecules parallel.", "others_in_kJ_per_mol_above_it": {"2": 98}}, "sublimation": [{"change": "Ti(C16H29Si)(C7H7), crystal → Ti(C16H29Si)(C7H7), gas", "static_energy_kJ_per_mol": {"rev-vdW-DF2": 136.0, "r²SCAN-D4": 115.6, "r²SCAN+rVV10": 138.8, "PBE0-D4": 107.0, "range": "31.8 kJ/mol, 26% of their mean size"}, "enthalpy_at_298_K_kJ_per_mol_guessed_as_2RT_less": {"rev-vdW-DF2": 131.1, "r²SCAN-D4": 110.6, "r²SCAN+rVV10": 133.9, "PBE0-D4": 102.1, "range": "31.8 kJ/mol, 27% of their mean size"}}], "parts_of_the_first_static_energy_kJ_per_mol": {"parting_the_rigid_molecules_in_rev-vdW-DF2": 141.9, "their_relaxing_in_the_gas_in_rev-vdW-DF2": -5.8, "the_D4_term_of_r²SCAN-D4": 85.4, "the_D4_term_of_PBE0-D4": 135.4}, "in_rev-vdW-DF2": {"mean_bonds_Å": {"relaxed_crystal": {"Ti–C": 2.275}, "gas": {"Ti–C": 2.268}}, "crystal": {"density_g_per_cm3": 1.242, "short_contacts_between_molecules_Å": {"H···H": 2.09, "C···H": 2.75, "C···C": 3.48}, "space_group": "Cmce", "hall_symbol": "-C 2ac 2", "cell_Å_and_degrees": [14.541, 13.769, 20.75, 90.0, 90.0, 90.0], "fractional_sites": "Ti 0.0000 0.6712 0.6947; Si 0.0000 0.8301 0.5478; C 0.3076 0.9789 0.6766; C 0.3641 0.9148 0.5701; C 0.3218 0.1750 0.5852; C 0.3922 0.9634 0.6338; C 0.1051 0.9028 0.5713; C 0.0000 0.8175 0.4574; C 0.0490 0.6174 0.7905; C 0.1101 0.6915 0.7686; C 0.0884 0.7830 0.7402; C 0.0000 0.8240 0.7276; C 0.9504 0.5526 0.6207; C 0.9201 0.6456 0.5983; C 0.0000 0.7047 0.5850; H 0.3272 0.0092 0.7237; H 0.2740 0.9083 0.6852; H 0.2563 0.0275 0.6546; H 0.3136 0.9595 0.5439; H 0.3319 0.8437 0.5798; H 0.9234 0.4034 0.5380; H 0.2801 0.1118 0.5712; H 0.8187 0.7269 0.5450; H 0.2875 0.2092 0.6268; H 0.9360 0.4111 0.6599; H 0.1650 0.8845 0.5412; H 0.1253 0.8920 0.6219; H 0.0911 0.9809 0.5643; H 0.0000 0.8893 0.4339; H 0.0611 0.7783 0.4397; H 0.5814 0.0490 0.8047; H 0.6827 0.1712 0.7675; H 0.1468 0.8229 0.7203; H 0.0000 0.8914 0.6998"}, "gas": {"Ti(C16H29Si)(C7H7)": {"search": "The learned potential OrbMol-v2 relaxed 40 shaken starts, with any groups turned, and no other isomer tried. DFT relaxed the shape that it has in the crystal's start, and the potential's lowest. The second ended lower, by 2.2 kJ/mol. One ring was then turned halfway to its next atom and it was relaxed again, which gained under 0.3 kJ/mol, if anything.", "ligand_atoms_at_bonding_distance": "Ti has 12 C", "dipole_D": 2.56, "structure_Å": "Ti -0.756 -0.489 -0.639; Si 2.256 1.717 -1.188; C 0.614 -3.369 1.762; C 0.961 -1.755 3.662; C -3.041 0.797 2.239; C -1.107 1.631 3.642; C 2.473 -1.396 0.134; C -0.658 2.715 0.466; C 0.182 -2.022 2.359; C -1.590 0.537 2.669; C 2.797 0.765 -2.728; C 3.782 2.098 -0.145; C 1.584 3.353 -1.840; C -2.771 -1.432 -0.690; C -1.787 -2.434 -0.946; C -2.866 -0.116 -1.232; C -0.657 -2.368 -1.815; C -2.001 0.523 -2.169; C -0.232 -1.285 -2.639; C -0.833 0.001 -2.798; C 0.288 -0.813 1.450; C -0.563 0.345 1.565; C 1.294 -0.523 0.475; C -0.095 1.330 0.636; C 1.060 0.801 -0.052; H 0.174 -3.534 0.769; H 0.283 -4.185 2.423; H 1.706 -3.447 1.672; H 0.605 -0.847 4.170; H 2.034 -1.619 3.446; H 0.859 -2.602 4.359; H -3.428 -0.035 1.636; H -3.679 0.899 3.132; H -3.150 1.719 1.651; H -1.746 1.655 4.540; H -0.070 1.450 3.962; H -1.145 2.627 3.176; H 2.185 -2.357 -0.316; H 3.064 -1.620 1.038; H 3.145 -0.892 -0.571; H -1.675 2.792 0.868; H -0.038 3.459 0.998; H -0.697 3.013 -0.589; H -0.886 -2.130 2.625; H -1.612 -0.406 3.242; H 1.984 0.706 -3.467; H 3.149 -0.259 -2.538; H 3.628 1.319 -3.197; H 3.506 2.698 0.738; H 4.269 1.180 0.220; H 4.527 2.669 -0.723; H 2.344 3.784 -2.514; H 0.661 3.225 -2.427; H 1.388 4.089 -1.047; H -3.478 -1.669 0.107; H -1.850 -3.321 -0.314; H -3.626 0.525 -0.783; H 0.037 -3.209 -1.751; H -2.190 1.586 -2.334; H 0.744 -1.409 -3.111; H -0.257 0.721 -3.383"}}}, "run_times": ["r²SCAN single point on a molecule, to choose its spin, in VASP, 4 runs (61 atoms): 111 to 257 s each on 16 vCPUs (AMD EPYC, Intel Xeon).", "rev-vdW-DF2 relaxation of a molecule in VASP, 4 runs (61 atoms): 1,282 to 6,593 s each on 16 vCPUs (AMD EPYC, Intel Xeon).", "rev-vdW-DF2 relaxation of a crystal and its cell in VASP (244 atoms): 3,637 s on 32 vCPUs (AMD EPYC).", "single points on a crystal, up to r²SCAN+rVV10, in VASP (244 atoms): 1,327 s on 32 vCPUs (AMD EPYC).", "single points on a crystal, up to PBE0, in VASP (244 atoms): 6,802 s on 32 vCPUs (AMD EPYC).", "rev-vdW-DF2 single point on a molecule in its crystal's shape, in VASP (61 atoms): 155 s on 16 vCPUs (Intel Xeon).", "a search of a molecule's shapes, with the learned potential OrbMol-v2 (61 atoms): 468 s on 8 vCPUs (AMD EPYC).", "single points on a molecule, up to r²SCAN+rVV10, in VASP (61 atoms): 729 s on 16 vCPUs (AMD EPYC).", "single points on a molecule, up to PBE0, in VASP (61 atoms): 893 s on 16 vCPUs (AMD EPYC)."]}